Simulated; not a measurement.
{"step": "SiHI2* → SiI2* + H*", "face": "CoSi(100)", "about": "Part of a network of reactions for the thermal atomic layer deposition of CoSi on itself. The slab was cut from the crystal at rev-vdW-DF2's lattice (a = 4.419 Å), and is 7.5 Å thick, with its lowest 50% of atoms held and Co and Si outermost. In rev-vdW-DF2 it had the lowest surface energy, by only 1 to 3%, of 29 endings of 6 low-index faces that aren't polar, each in its smallest cell, at chemical potentials midway between those of the film's equilibria with its two neighbouring solids. In rev-vdW-DF2's tests of this slab with Cl, CO and an adatom, a finer k-mesh than the energies' moved an energy of adsorption by up to 0.008 eV (0.5%), a wider cell (where the site was the same) by 0.005 eV (0.3%), and more held layers by 0.01 eV (0.7%), where the percentages are of those energies' mean size. The clean slab has no moment in rev-vdW-DF2, but r²SCAN+rVV10 has a magnetic state that is 20 meV an atom lower, which isn't used.", "method": "Plane-wave PAW DFT in our DFT code. rev-vdW-DF2 made the structures and vibrations, from starts that learned potentials proposed, and r²SCAN+rVV10, optB88-vdW and RPBE are single points on those structures. optB88-vdW is close kin to rev-vdW-DF2, so their agreement shows little, and RPBE has no dispersion, so it binds large fragments too weakly. A star marks what is adsorbed. Each fragment is alone in its cell on a clean face, where a film that grows is crowded and rough. Energies are electronic, with no zero-point energy unless they say so. The slab is Co48Si48, with its lowest 48 atoms held, in a cell of 1.17 nm² by 25 Å, with a dipole correction. Its k-mesh is 2×2 shifted for structures and 3×3 for energies, which are extrapolated from a Gaussian smearing of 0.2 eV. Each energy had a search for lower electronic states. rev-vdW-DF2's also tested for a magnet, and the other methods have spin only where it found one. Wavenumbers are with the slab held still, so by the reduced mass the stretch of a bond to one of its atoms is too low, by up to about half where that atom is much the lighter. Reactants and products are each at their lowest found, and apart, from runs that aren't among those timed here. Atoms count as bonded within 1.22 times the sum of their covalent radii plus 0.1 Å, and hollows of different stacking aren't told apart.", "search": "The learned potential PET-MAD began 18 scans and 40 guesses with the bonds half made, and refined the lowest, which it also tried at 24 other places. Another learned potential climbed from 32 copies of the lowest tops. DFT tried 2 of the lowest paths, and a lower one may exist. Moves between sites and conformers are taken to be faster than the step. One calculator jumped between all these structures, which is the likely cause of any warning on its trajectory's energy.", "known_errors": ["Against 15 barriers of small molecules on Ru, Rh, Ir and NiAl, derived from measurements (three are those of functionals that match molecular beams, one of them RPBE), the mean absolute error was 0.41 eV (46% of the mean size) in rev-vdW-DF2, 0.50 (55%) in r²SCAN+rVV10, 0.35 (39%) in optB88-vdW and 0.16 (18%) in RPBE. On average rev-vdW-DF2 put the 7 from the gas 0.56 eV (77%) too low, the 5 splittings on the surface 0.29 eV (31%) too low and the 3 recombinations 0.28 eV (22%) too high. In rev-vdW-DF2, 29 differences between them of over 0.2 eV (0.87 on average) were 58% off, and 86% had the right sign. So rev-vdW-DF2 missed our pass mark (0.2 eV and 25%, with differences under 50% off and 85% right in sign). RPBE met it. Trends between faces are barely tested. No measured case had a halogen, a precursor or a large ligand, or was on Mo or a silicide.", "A random 162 steps were searched again on PET-MAD alone, about three times as hard and from another seed. In rev-vdW-DF2 its top was over 0.1 eV lower (about 14% of a typical barrier) in 24, and that much higher in 11. Only 10 of the lower ones were converged saddles that lead to the products, and those were at most 0.5 eV lower.", "As a test of the program alone, VASP made r²SCAN+rVV10 single points on the same structures for 1099 steps of smaller fragments without spin. Its barriers differed from our DFT code's by a mean 0.004 eV (0.6% of their mean size), and by at most 0.03."], "outcome": "The top is a saddle that was converged on DFT's forces, with a negative curvature along its mode. DFT relaxations from its two sides gave the structures before and after it. Those could stop at 0.05 eV/Å, so either may be a shelf and no true minimum.", "top_above_the_reactants_eV": {"rev-vdW-DF2": 0.02, "r²SCAN+rVV10": 0.05, "optB88-vdW": 0.03, "RPBE": 0.03, "range": "0.03 eV, of values near zero (0.03 eV without RPBE)"}, "reaction_energy_eV": {"rev-vdW-DF2": -0.05, "r²SCAN+rVV10": 0.01, "optB88-vdW": -0.08, "RPBE": -0.06, "range": "0.09 eV, of values near zero (0.09 eV without RPBE)", "signs": "too near zero to tell"}, "rates": {"about": "By transition-state theory, at kT/h over the highest in free energy of the top and the two sides, with no tunnelling, diffusion or count of equivalent paths. Where two fragments meet, a constant is per site, and is to be multiplied by both coverages. The adsorbate's atoms vibrate harmonically on a rigid slab, with imaginary modes and those under 50 cm⁻¹ raised to that, which understates the entropy of what is loosely bound.", "°C": [200, 300, 400], "forward": {"rev-vdW-DF2_zero_point_change_to_the_top_eV": -0.03, "rev-vdW-DF2_prefactor_over_the_top_at_300_°C_per_s": "1.0e+13", "log10_rate_constant_per_s": {"rev-vdW-DF2": [13.0, 13.0, 13.1], "r²SCAN+rVV10": [12.7, 12.8, 12.9], "optB88-vdW": [13.0, 13.0, 13.0], "RPBE": [12.9, 12.9, 13.0], "range": [0.3, 0.2, 0.2], "range_without_RPBE": [0.3, 0.2, 0.2]}}, "backward": {"rev-vdW-DF2_zero_point_change_to_the_top_eV": -0.03, "rev-vdW-DF2_prefactor_over_the_top_at_300_°C_per_s": "9.9e+12", "log10_rate_constant_per_s": {"rev-vdW-DF2": [12.4, 12.6, 12.7], "r²SCAN+rVV10": [12.8, 12.9, 13.0], "optB88-vdW": [12.1, 12.3, 12.5], "RPBE": [12.3, 12.5, 12.6], "range": [0.7, 0.6, 0.5], "range_without_RPBE": [0.7, 0.6, 0.5]}}}, "in_rev-vdW-DF2": {"apart": {"SiHI2*": "I to 1 Co and 1 Si; Si to 2 Co and 3 Si; H to 1 Co; I to 1 Co", "H*": "H to 1 Co and 1 Si", "SiI2*": "I to 1 Co; Si to 2 Co and 2 Si; I to 1 Co and 1 Si"}, "along_the_path": {"before": {"eV_against_the_top_on_the_structures_mesh": -0.02, "parting_Si2–H3_Å": 1.78, "bonded": "I to 1 Co and 1 Si; Si to 2 Co and 3 Si; H to 1 Co; I to 1 Co"}, "top": {"eV_against_the_top_on_the_structures_mesh": 0.0, "parting_Si2–H3_Å": 2.2, "bonded": "I to 1 Co and 1 Si; Si to 2 Co and 3 Si; H to 1 Co; I to 1 Co"}, "after": {"eV_against_the_top_on_the_structures_mesh": -0.01, "parting_Si2–H3_Å": 2.65, "bonded": "I to 1 Co and 1 Si; Si to 2 Co and 3 Si; H to 1 Co; I to 1 Co"}}, "at_the_top": {"bonds_to_the_slab_Å": {"I1–Co(s)": [2.62], "I1–Si(s)": [3.12], "Si2–Co(s)": [2.22, 2.27], "Si2–Si(s)": [2.69, 2.81, 2.86], "H3–Co(s)": [1.52], "I4–Co(s)": [2.65]}, "own_bonds_Å": {"I1–Si2": 2.77, "Si2–I4": 2.68}, "bader_charge_e": -0.05, "bader_charges_e": {"I1": -0.26, "Si2": 0.66, "H3": -0.17, "I4": -0.28}, "work_function_eV": {"clean": 4.79, "with_it": 4.68}, "d_band_centre_of_the_bonded_atoms_when_clean_eV": -1.12, "largest_move_of_a_slab_atom_Å": 0.18, "wavenumbers_cm-1": "216i 40 43 55 63 93 103 225 238 343 380 1825", "structure_Å": "I1 0.00 0.00 2.48; Si2 -0.91 -2.34 1.31; H3 -3.07 -2.05 1.56; I4 0.11 -4.47 2.58; Si(s) 1.35 -1.23 -0.05; Co(s) 0.23 0.89 0.03; Co(s) -0.29 -2.75 -0.84; Si(s) -1.38 -0.51 -0.77; Si(s) -1.92 -4.40 -0.10; Co(s) -2.76 -2.21 0.09; Co(s) 0.24 -5.28 0.06"}}, "run_times": ["a search for a fragment's poses with the learned potential PET-MAD (100 atoms): 1,032 s on 16 vCPUs (AMD EPYC).", "a search for a step's saddles with the learned potential PET-MAD (100 atoms): 2,276 s on 16 vCPUs (AMD EPYC).", "rev-vdW-DF2 search for a saddle and its ends in our DFT code, with the learned potential PET-MAD choosing the steps (100 atoms): 623 s on 16 vCPUs (AMD EPYC).", "rev-vdW-DF2 relaxation of a slab in our DFT code (96 atoms): 26 s on 16 vCPUs (AMD EPYC).", "rev-vdW-DF2 single point on a slab in our DFT code, with a search for lower electronic states, 3 runs (96 to 100 atoms): 18 to 795 s each on 16 vCPUs (AMD EPYC).", "r²SCAN+rVV10 single point on a slab in our DFT code, with a search for lower electronic states, 2 runs (96 to 100 atoms): 173 to 200 s each on 16 vCPUs (AMD EPYC).", "optB88-vdW single point on a slab in our DFT code, with a search for lower electronic states, 2 runs (96 to 100 atoms): 42 to 94 s each on 16 vCPUs (AMD EPYC).", "RPBE single point on a slab in our DFT code, with a search for lower electronic states, 2 runs (96 to 100 atoms): 35 to 36 s each on 16 vCPUs (AMD EPYC).", "searches for saddles and their ends with a learned potential, and not DFT (100 atoms): 21 s on one shared H100.", "rev-vdW-DF2 force constants of an adsorbate by finite differences in our DFT code (100 atoms): 522 s on 16 vCPUs (AMD EPYC)."]}